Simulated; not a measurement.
{"material": "HfO2 with N on 3.12% of the anion sites and compensating vacancies on 1.56% of the O sites, stress-free", "series": ["Fluorite oxides with 2 N on anion sites and 1 anion vacancy, in a cell of 32 formula units, stress-free: the host changes", "HfO2 with 2n N on anion sites and n anion vacancies, in a cell of 32 formula units, stress-free: the number n changes"], "method": "Plane-wave PAW DFT in our DFT code, with static nuclei, in a neutral periodic cell of 32 formula units, Hf32O61N2. Structures were searched with the learned potential PET-MAD, which also proposed the steps, and relaxed on r²SCAN+rVV10's forces at the k-point (¼, ¼, ¼). Values in r²SCAN, PBEsol and LDA are each relaxed again in that functional, on its own lattice, and HSE06's are single points on the r²SCAN+rVV10 structures. Energies, gaps and charges are taken on four k-points that include Γ, after a search for lower electronic states, which also tries spin in the main method, and in the others if the gap is narrow. A gap is between the last filled and the first empty level there, a defect's included. The smooth cutoff is centred at 570 eV, or 510 eV in HSE06. The cell's edges are free and its angles held. The polar phase's long axis is a, its polar and spacer layers alternate along b, and its polar axis is c. Space groups are those of the pure oxides. The starting state was tested for a plateau by relaxing its atoms further, towards 0.001 eV/Å, and then its cell if they moved, and any fall of over 0.5 meV per formula unit was kept. The reversed states and any minimum on a route weren't tested so. Coordinations are Hoppe's effective ones, with their weighted bond lengths. The dopants' and vacancies' sites aren't searched again in the reversed state, so it can differ in energy. Uniform reversal is a climbing elastic band on which the rows of anions along c are held in step, as is the ions' net shift along a and b. The atoms are otherwise free. A barrier is its top over the starting state. That top wasn't tested for a second unstable direction, so a lower way may lie beside it. The polarisation is half the charge that a reversal moves along c, by Berry phases. Those phases, and the images' and the reversed state's energies, are at (¼, ¼, ¼). The steepest slope is the field along c at which the band's own path would run downhill throughout. Nothing is relaxed in a field, so it only estimates the intrinsic coercive field. Real films switch by nuclei and moving walls, at lower fields. The free path holds no atoms, and its barrier depends on the cell's size. It was searched with PET-MAD, on which its way between the saddles rests. The other methods have only the saddle that is highest in the main one.", "known_errors": ["The checks against measurements give mean differences, for r²SCAN+rVV10 unless another method is named. Our marks were set beforehand. A value's is in brackets, and changes between compositions or stresses have to be within 50% of their size, with 80% going the right way.", "The polarisation by the tetragonal route, against spontaneous ones inferred from Y-doped HfO2 films: 12% off on 3 values (mark 20%). This met our marks.", "That polarisation, against √3 times the remanent one of (111) HfO2 films with Ce, Y or Zr: 2.1 times as large on 5 values (mark 20%); the changes are 46% off; 2 of 2 go the right way. This missed our marks. A remanent value counts only the part of a film that is polar and switches.", "The steepest slope of a uniform reversal's energy against its polarisation, on the route where it's least, against the coercive fields along c of (111) HfO2 films with Ce, Y or Zr: 7.7 times as large on 5 values (mark 50%). This missed our marks. Films switch by nuclei and moving walls.", "Barriers have no measured values. Other dopants weren't checked, nor the effects of vacancies or strain.", "VASP's r²SCAN+rVV10 differs by 4% on 22 barriers (of 74 meV per formula unit on average).", "In undoped crystals, on 24 barriers (of 106 meV per formula unit on average), the differences from the RPA are 5% for r²SCAN+rVV10, 7% for r²SCAN, 5% for PBEsol, 9% for LDA and 12% for HSE06.", "The free path is searched twice, the second time harder, and the lower sound one is kept. ", "Our DFT code warns that the Berry phases' mesh is coarse, but 2×2×4 k-points changed 15 polarisations by 0.3% at most.", "Another quasi-random arrangement of the dopants changed 48 uniform barriers by 11% on average, and 37 meV per formula unit at most."], "starting_state": {"r²SCAN+rVV10": {"a_b_c_A": [5.227, 5.02, 5.062], "volume_per_cation_site_A3": 33.21, "by_element": {"Hf": {"coordination": 6.7, "bond_A": 2.131, "bader_charge_e": 2.71}, "O": {"coordination": 3.4, "bond_A": 2.13, "bader_charge_e": -1.37}, "N": {"coordination": 3.8, "bond_A": 2.119, "bader_charge_e": -1.74}}, "mean_anion_shifts_from_fluorite_A": {"tetragonal_along_a": 0.337, "polar_along_c": 0.274, "antipolar_along_c": 0.272}}, "gap_eV": {"r²SCAN+rVV10": 3.81, "HSE06": 4.8}}, "uniform_reversal": {"by the tetragonal structure": {"motion": "The threefold oxygens go back through their fluorite sites, and the same layers end polar.", "barrier_meV_per_formula_unit": {"r²SCAN+rVV10": 70.9, "r²SCAN": 71.8, "PBEsol": 66.8, "LDA": 63.9, "HSE06": 66.8}, "polarisation_uC_per_cm2": {"r²SCAN+rVV10": 50.0, "r²SCAN": 48.4, "PBEsol": 50.5, "LDA": 52.6}, "steepest_slope_as_a_field_there_and_back_MV_per_cm": {"r²SCAN+rVV10": [17.4, 14.2], "r²SCAN": [17.4, 13.6], "PBEsol": [17.3, 13.4], "LDA": [16.3, 13.5]}, "reversed_state's_energy_meV_per_formula_unit": {"r²SCAN+rVV10": 14.9, "r²SCAN": 13.9, "PBEsol": 13.5, "LDA": 14.7}, "r²SCAN+rVV10": {"band": "It began as a straight one by the undistorted tetragonal structure, since a band by way of the relaxed tetragonal minimum was higher.", "anions'_mean_travel_against_the_cations_A": 0.539, "effective_charge_of_an_anion_over_that_travel_e": -1.96, "images": {"charge_switched_uC_per_cm2": [0.0, 6.2, 12.2, 18.8, 26.2, 33.7, 47.4, 60.6, 67.8, 79.4, 87.2, 93.7, 100.1], "energy_meV_per_formula_unit": [0.0, 8.2, 28.1, 50.7, 66.3, 70.2, 66.4, 69.2, 70.9, 60.7, 40.6, 22.6, 14.9], "largest_force_left_eV_per_A": 0.03}}, "top": {"r²SCAN+rVV10": {"a_b_c_A": [5.183, 5.051, 5.061], "volume_per_cation_site_A3": 33.12, "by_element": {"Hf": {"coordination": 6.4, "bond_A": 2.132, "bader_charge_e": 2.72}, "O": {"coordination": 3.3, "bond_A": 2.132, "bader_charge_e": -1.37}, "N": {"coordination": 3.9, "bond_A": 2.122, "bader_charge_e": -1.76}}, "mean_anion_shifts_from_fluorite_A": {"tetragonal_along_a": 0.268, "polar_along_c": -0.083, "antipolar_along_c": -0.062}}, "gap_eV": {"r²SCAN+rVV10": 4.06, "HSE06": 5.05}}}, "with the layers changing roles": {"motion": "The spacer layers turn polar as the polar ones turn into spacers. Halfway is the Pbcn structure, or the tetragonal one where the antipolar shift vanishes.", "barrier_meV_per_formula_unit": {"r²SCAN+rVV10": 113.9, "r²SCAN": 87.5, "PBEsol": 111.4, "HSE06": 76.5}, "HSE06_along_the_band": {"about": "The r²SCAN+rVV10 top is image 8, where the start is 0. HSE06 was run on each inner image whose r²SCAN+rVV10 energy over the start is positive and exceeds 80% of HSE06's at that top, and its highest counts as its top. Its own path wasn't relaxed.", "energy_by_image_meV_per_formula_unit": {"2": 40.2, "3": 61.2, "4": 58.4, "5": 45.5, "6": 35.1, "7": 51.8, "8": 73.6, "9": 76.5, "10": 61.8}}, "another_way": "In r²SCAN+rVV10 this band keeps an antipolar shift halfway, as the Pbcn structure does. A second band to the same state, begun by the tetragonal structure, has a barrier of 81.3 meV per formula unit. So this route's other values aren't for the lowest way to that state.", "polarisation_uC_per_cm2": {"r²SCAN+rVV10": 51.9, "r²SCAN": 50.0, "PBEsol": 52.3, "LDA": 54.7}, "steepest_slope_as_a_field_there_and_back_MV_per_cm": {"r²SCAN+rVV10": [18.7, 14.5], "r²SCAN": [19.5, 11.3], "PBEsol": [18.0, 13.6]}, "reversed_state's_energy_meV_per_formula_unit": {"r²SCAN+rVV10": 31.6, "r²SCAN": 31.5, "PBEsol": 33.1, "LDA": 34.6}, "no_field": "In LDA the band takes another way, or is too irregular for one.", "antipolar_shift_near_halfway_A": {"r²SCAN+rVV10": 0.38, "r²SCAN": 0.39, "PBEsol": 0.38, "LDA": 0.01}, "r²SCAN+rVV10": {"anions'_mean_travel_against_the_cations_A": 0.554, "effective_charge_of_an_anion_over_that_travel_e": -1.97, "images": {"charge_switched_uC_per_cm2": [0.0, 10.2, 21.5, 32.5, 42.4, 48.0, 52.8, 55.7, 62.8, 71.3, 81.5, 93.3, 103.8], "energy_meV_per_formula_unit": [0.0, 18.0, 60.3, 94.7, 105.9, 102.3, 98.6, 105.8, 114.1, 105.2, 78.6, 45.6, 31.6], "largest_force_left_eV_per_A": 0.06}}, "top": {"r²SCAN+rVV10": {"a_b_c_A": [5.496, 5.004, 5.127], "volume_per_cation_site_A3": 35.26, "by_element": {"Hf": {"coordination": 5.7, "bond_A": 2.084, "bader_charge_e": 2.72}, "O": {"coordination": 2.9, "bond_A": 2.086, "bader_charge_e": -1.37}, "N": {"coordination": 3.0, "bond_A": 2.053, "bader_charge_e": -1.73}}, "mean_anion_shifts_from_fluorite_A": {"tetragonal_along_a": 0.469, "polar_along_c": -0.068, "antipolar_along_c": 0.304}}, "gap_eV": {"r²SCAN+rVV10": 3.34, "HSE06": 4.26}}}, "across the cation planes": {"motion": "The threefold oxygens go on through a plane of cations, by the Pbcm structure. That moves charge the opposite way to the other two routes.", "barrier_meV_per_formula_unit": {"r²SCAN+rVV10": 180.5, "r²SCAN": 191.1, "PBEsol": 177.2, "LDA": 176.5, "HSE06": 206.6}, "polarisation_uC_per_cm2": {"r²SCAN+rVV10": 67.6, "r²SCAN": 68.6, "PBEsol": 67.2, "LDA": 67.2}, "steepest_slope_as_a_field_there_and_back_MV_per_cm": {"r²SCAN+rVV10": [20.2, 19.3], "r²SCAN": [20.8, 19.9], "PBEsol": [20.7, 20.2], "LDA": [21.6, 20.9]}, "reversed_state's_energy_meV_per_formula_unit": {"r²SCAN+rVV10": 22.0, "r²SCAN": 21.5, "PBEsol": 19.9, "LDA": 20.8}, "r²SCAN+rVV10": {"anions'_mean_travel_against_the_cations_A": 0.7, "effective_charge_of_an_anion_over_that_travel_e": -2.03, "images": {"charge_switched_uC_per_cm2": [0.0, 7.8, 18.7, 33.1, 51.0, 71.9, 88.5, 103.3, 116.5, 127.1, 135.1], "energy_meV_per_formula_unit": [0.0, 11.4, 49.2, 108.7, 163.1, 180.6, 165.1, 119.8, 67.0, 32.7, 22.0], "largest_force_left_eV_per_A": 0.07}}, "top": {"r²SCAN+rVV10": {"a_b_c_A": [5.246, 4.949, 5.021], "volume_per_cation_site_A3": 32.59, "by_element": {"Hf": {"coordination": 6.2, "bond_A": 2.117, "bader_charge_e": 2.7}, "O": {"coordination": 3.1, "bond_A": 2.108, "bader_charge_e": -1.36}, "N": {"coordination": 4.0, "bond_A": 2.095, "bader_charge_e": -1.71}}, "mean_anion_shifts_from_fluorite_A": {"tetragonal_along_a": 0.369, "polar_along_c": 0.64, "antipolar_along_c": 0.637}}, "gap_eV": {"r²SCAN+rVV10": 3.16, "HSE06": 4.17}}}}, "easiest_uniform_route": {"r²SCAN+rVV10": "by the tetragonal structure", "r²SCAN": "by the tetragonal structure", "PBEsol": "by the tetragonal structure", "HSE06": "by the tetragonal structure", "note": "r²SCAN+rVV10 counts the second band with the layers changing roles. The other methods have only the first bands."}, "lowest_free_path_found": {"search": "PET-MAD relaxed 14 paths, towards 3 reversed states. The one that was kept, by its r²SCAN+rVV10 top, began as the route across the cation planes, taken by single rows of oxygen. It has 8 high summits in PET-MAD, of which r²SCAN+rVV10 refined 2. No path began from the second, lower band with the layers changing roles, which might have led to a lower one.", "barrier_meV_per_formula_unit": {"r²SCAN+rVV10": 53.1, "r²SCAN": 56.6, "PBEsol": 51.7, "LDA": 51.9, "HSE06": 61.4}, "PET-MAD": {"deepest_well_on_the_way_under_both_polar_states_meV_per_formula_unit": 13}, "r²SCAN+rVV10": {"barrier_eV_per_cell": 1.7, "barrier_over_the_lowest_uniform_one": 0.75, "rows_of_oxygen_at_the_top": {"under a fifth of the way": 5, "on their way": 3, "over four fifths of the way": 0}}, "top": {"r²SCAN+rVV10": {"a_b_c_A": [5.222, 4.995, 5.063], "volume_per_cation_site_A3": 33.01, "by_element": {"Hf": {"coordination": 6.6, "bond_A": 2.13, "bader_charge_e": 2.71}, "O": {"coordination": 3.4, "bond_A": 2.127, "bader_charge_e": -1.36}, "N": {"coordination": 3.8, "bond_A": 2.119, "bader_charge_e": -1.73}}, "mean_anion_shifts_from_fluorite_A": {"tetragonal_along_a": 0.337, "polar_along_c": 0.443, "antipolar_along_c": 0.445}}, "gap_eV": {"r²SCAN+rVV10": 3.86, "HSE06": 4.85}}}, "changes": {"from": "HfO2, stress-free", "the barrier to uniform reversal by the tetragonal structure, in meV per formula unit": {"r²SCAN+rVV10": -14.7, "r²SCAN": -12.8, "PBEsol": -13.0, "LDA": -15.0, "HSE06": -13.4, "methods_agree_on_the_sign": "yes"}, "the barrier to uniform reversal with the layers changing roles, in meV per formula unit": {"r²SCAN+rVV10": 21.1, "r²SCAN": 22.0, "PBEsol": 21.1, "HSE06": 24.5, "methods_agree_on_the_sign": "yes among these, but there is no value in LDA"}, "the barrier to uniform reversal across the cation planes, in meV per formula unit": {"r²SCAN+rVV10": 12.8, "r²SCAN": 9.1, "PBEsol": 6.7, "LDA": 10.3, "HSE06": 6.5, "methods_agree_on_the_sign": "yes"}, "the barrier on the lowest free path found, in meV per formula unit": {"r²SCAN+rVV10": -7.8, "r²SCAN": -8.8, "PBEsol": -8.3, "LDA": -7.8, "methods_agree_on_the_sign": "yes"}, "the polarisation that reverses by the tetragonal structure, in μC/cm²": {"r²SCAN+rVV10": -3.9, "r²SCAN": -3.8, "PBEsol": -3.9, "LDA": -4.3, "methods_agree_on_the_sign": "yes"}, "the polarisation that reverses across the cation planes, in μC/cm²": {"r²SCAN+rVV10": -0.6, "r²SCAN": -0.7, "PBEsol": -0.5, "LDA": -0.2, "methods_agree_on_the_sign": "too close to tell"}}, "r²SCAN+rVV10_structure_at_the_top_by_the_tetragonal_structure": {"cell_A": [[10.366, 0.0, 0.0], [0.0, 10.103, 0.0], [0.0, 0.0, 10.121]], "fractional_positions": {"Hf": "0.9955 0.9946 0.0215; 0.9975 0.0032 0.5238; 0.0053 0.2461 0.2746; 0.0099 0.2450 0.7732; 0.9904 0.5007 0.0234; 0.9956 0.5038 0.5268; 0.0048 0.7458 0.2784; 0.0071 0.7499 0.7710; 0.2588 0.0029 0.2765; 0.2554 0.0028 0.7751; 0.2470 0.2470 0.0277; 0.2495 0.2468 0.5187; 0.2578 0.5003 0.2733; 0.2504 0.4978 0.7715; 0.2382 0.7477 0.0294; 0.2499 0.7492 0.5205; 0.4937 0.0016 0.0216; 0.4906 0.0046 0.5212; 0.4949 0.2335 0.2882; 0.5039 0.2479 0.7760; 0.4836 0.5215 0.0121; 0.4935 0.5027 0.5277; 0.5123 0.7376 0.2740; 0.5031 0.7577 0.7655; 0.7550 0.0030 0.2711; 0.7524 0.9970 0.7700; 0.7584 0.2413 0.0132; 0.7488 0.2496 0.5189; 0.7573 0.5079 0.2758; 0.7481 0.4998 0.7753; 0.7378 0.7387 0.0275; 0.7473 0.7486 0.5248", "O": "0.1489 0.1165 0.1470; 0.1041 0.1187 0.3962; 0.1498 0.1223 0.6463; 0.1052 0.1167 0.8969; 0.0938 0.3622 0.1308; 0.1585 0.3628 0.3794; 0.0940 0.3714 0.6383; 0.1557 0.3634 0.8852; 0.1419 0.6117 0.1469; 0.1068 0.6170 0.3976; 0.1490 0.6231 0.6461; 0.0966 0.6169 0.8962; 0.0876 0.8571 0.1322; 0.1569 0.8641 0.3827; 0.0982 0.8692 0.6346; 0.1563 0.8655 0.8848; 0.3977 0.1319 0.1434; 0.3994 0.1272 0.6547; 0.3533 0.1338 0.8979; 0.3645 0.3829 0.1360; 0.4071 0.3850 0.3876; 0.3437 0.3834 0.6332; 0.4031 0.3877 0.8790; 0.3843 0.6408 0.1432; 0.3564 0.6265 0.3940; 0.3974 0.6319 0.6443; 0.3473 0.6322 0.8956; 0.3371 0.8918 0.1267; 0.4078 0.8731 0.3882; 0.3474 0.8809 0.6380; 0.4073 0.8895 0.8808; 0.6457 0.1453 0.1497; 0.6109 0.1078 0.3970; 0.6506 0.1248 0.6460; 0.6066 0.1211 0.8959; 0.6556 0.3551 0.3636; 0.5956 0.3692 0.6380; 0.6473 0.3749 0.9082; 0.6086 0.6138 0.4034; 0.6483 0.6221 0.6471; 0.5965 0.6259 0.8862; 0.5900 0.8708 0.1370; 0.6628 0.8559 0.3765; 0.6008 0.8713 0.6327; 0.6551 0.8668 0.8856; 0.8995 0.1269 0.1447; 0.8556 0.1322 0.3944; 0.8997 0.1339 0.6438; 0.8577 0.1211 0.8934; 0.8338 0.3816 0.1346; 0.9089 0.3839 0.3866; 0.8402 0.3881 0.6321; 0.9011 0.3732 0.8859; 0.8944 0.6298 0.1479; 0.8585 0.6347 0.3977; 0.8972 0.6314 0.6480; 0.8463 0.6219 0.8999; 0.8375 0.8831 0.1309; 0.9084 0.8888 0.3822; 0.8487 0.8841 0.6340; 0.9064 0.8788 0.8829", "N": "0.3611 0.1277 0.3995; 0.6336 0.5994 0.1430"}}, "notes_on_the_results": {"doubts": ["In LDA the band with the layers changing roles settled on another way than in r²SCAN+rVV10, so its top (78.1 meV per formula unit) isn't counted as this route's barrier."]}, "run_times": ["tighter r²SCAN+rVV10 relaxations of the phases in our DFT code, 6 runs (95 atoms): 99 to 1,155 s each on 8 vCPUs (AMD EPYC, Intel Xeon).", "one route's r²SCAN+rVV10 relaxations and elastic bands in our DFT code, with starts and steps from PET-MAD, 5 runs (95 atoms): 537 to 1,087 s each on 8 vCPUs (AMD EPYC).", "a search for paths with PET-MAD, and its r²SCAN+rVV10 saddles in our DFT code, 2 runs (95 atoms): 2,218 to 2,238 s each on 16 vCPUs (AMD EPYC, AMD EPYC 9755).", "r²SCAN+rVV10 single points in our DFT code, with a search for lower electronic states and Bader charges (95 atoms): 1,700 s on 16 vCPUs (Intel Xeon).", "the phases, bands and saddle relaxed again in r²SCAN, in our DFT code, with steps from PET-MAD (95 atoms): 5,912 s on 8 vCPUs (Intel Xeon).", "tighter r²SCAN relaxations of the phases in our DFT code (95 atoms): 635 s on 8 vCPUs (Intel Xeon).", "r²SCAN single points in our DFT code, with a search for lower electronic states (95 atoms): 960 s on 8 vCPUs (AMD EPYC 9755).", "the phases, bands and saddle relaxed again in PBEsol, in our DFT code, with steps from PET-MAD (95 atoms): 5,527 s on 8 vCPUs (Intel Xeon).", "tighter PBEsol relaxations of the phases in our DFT code (95 atoms): 1,043 s on 8 vCPUs (Intel Xeon).", "PBEsol single points in our DFT code, with a search for lower electronic states (95 atoms): 170 s on 8 vCPUs (AMD EPYC).", "the phases, bands and saddle relaxed again in LDA, in our DFT code, with steps from PET-MAD (95 atoms): 4,505 s on 8 vCPUs (Intel Xeon).", "tighter LDA relaxations of the phases in our DFT code (95 atoms): 357 s on 8 vCPUs (Intel Xeon).", "LDA single points in our DFT code, with a search for lower electronic states (95 atoms): 307 s on 8 vCPUs (Intel Xeon).", "HSE06 single points in our DFT code, with a search for lower electronic states, 2 runs (95 atoms): 80 to 85 s each on one H100.", "r²SCAN+rVV10 single points in our DFT code, with a search for lower electronic states and Berry phases (95 atoms): 1,666 s on 16 vCPUs (Intel Xeon).", "r²SCAN single points in our DFT code, with a search for lower electronic states and Berry phases (95 atoms): 2,090 s on 8 vCPUs (AMD EPYC).", "PBEsol single points in our DFT code, with a search for lower electronic states and Berry phases (95 atoms): 1,228 s on 8 vCPUs (Intel Xeon).", "LDA single points in our DFT code, with a search for lower electronic states and Berry phases (95 atoms): 1,386 s on 8 vCPUs (Intel Xeon).", "r²SCAN+rVV10 single points in our DFT code, with a search for lower electronic states (95 atoms): 144 s on 16 vCPUs (Intel Xeon)."]}